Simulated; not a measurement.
{"formula": "Ba2PO3N", "space_group": "Pnma", "property": "effective masses", "method": {"name": "r²SCAN without spin–orbit coupling or phonons, as the bare bands' conductivity masses, averaged over each edge's carriers at 300 K", "program": "The DFT code and BoltzTraP2 26.3.1", "known_error": "In our tests against HSE06 with spin–orbit coupling, r²SCAN's mean masses were 8% off for the electrons of 12 semiconductors and 13% off for the holes of nine, which were mostly too light."}, "notes": ["A carrier's mass is the harmonic mean over directions.", "The distance to the next band is the least at one k-point, among the states within 0.1 eV of the edge.", "The remaining notes are on the crystal's structure and ground state.", "The gap in r²SCAN is typically 20 to 30% too narrow, by our tests."], "values": {"electron_mass_mₑ": 1.6, "electron_masses_by_direction_mₑ": {"along b": 0.93, "along a": 2.1, "along c": 3.1}, "electron_density_of_states_mass_mₑ": 2.1, "effective_density_of_conduction_states_at_300_K_per_cm3": 7.8e+19, "conduction_bottom_at": "Γ", "distance_to_the_next_conduction_band_eV": 0.02, "hole_mass_mₑ": 1.5, "hole_masses_by_direction_mₑ": {"along b": 0.59, "along c": 6.3, "along a": 9.0}, "hole_density_of_states_mass_mₑ": 3.4, "effective_density_of_valence_states_at_300_K_per_cm3": 1.6e+20, "valence_top_at": "Γ", "distance_to_the_next_valence_band_eV": 0.0}, "structure": {"cell": {"a": 7.567, "b": 5.771, "c": 10.287}, "sites": [["Ba", "4c", -0.0025, 0.25, 0.1956], ["Ba", "4c", 0.3413, 0.25, 0.9147], ["P", "4c", 0.2704, 0.25, 0.5778], ["O", "4c", 0.4785, 0.25, 0.5825], ["O", "8d", 0.2107, 0.0323, 0.6601], ["N", "4c", 0.1835, 0.25, 0.438]], "relaxed_in": "r²SCAN", "starting_structure": "a calculated one from the Open Quantum Materials Database"}, "ground_state": {"method": "r²SCAN", "program": "dft", "energy_above_hull_meV_per_atom": 0, "magnetic_order": "none"}, "run_times": {"this_property": ["r²SCAN single point with band energies, 5 runs (28 atoms, 24 k-points): from 11 s (bands at 30 k-points) to 56 s (bands at 320 k-points) on 16 vCPUs (AMD EPYC), summing to 2.7 min.", "BoltzTraP2, band interpolation and Boltzmann transport (28 atoms, 12 bands, 378 irreducible k-points): 3 s on 4 vCPUs (Intel Xeon).", "Together these used 43 vCPU-minutes."]}}